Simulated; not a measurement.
{"formula": "AcSF", "space_group": "P4/nmm", "property": "point defect", "of": {"defect": "Zr on Ac's site"}, "method": {"name": "r²SCAN supercell at one k-point, searched from several starting structures in PBEsol, corrected for its size, and set against HSE06's band edges", "program": "VASP 6.6.1, with our DFT code for the band edges and the permittivity, and pydefect 0.10.1 for the correction", "known_error": "Twenty donors' levels were 0.15 eV from measured ones on average, but the seven deeper than 0.1 eV were 0.4 off and the worst 1.4; formation energies were 0.5 eV off for Schottky and Frenkel pairs, nearly all in halides, and a like calculation of neutral oxygen vacancies was 0.8 eV off."}, "notes": ["Charges from +1 to −1 were calculated, in a supercell of 48 atoms whose images lie 11.0 Å apart. There, at one mean-value k-point, away from Γ, VASP relaxed eleven defect structures with PBEsol, and then, with r²SCAN, the best at each charge that the defect held. A relaxation stops, often at its first step in the second functional, once it is predicted to gain under 4 meV more in the first or 8 meV in the second, and that gain is counted. One that runs out of steps may have up to 50 meV left. The size correction (after Kumagai and Oba) uses a static permittivity of 15.4 to 15.9 by axis.", "Where Zr has a partly filled d or f shell, its levels are less sure, since r²SCAN misplaces such a shell.", "The remaining notes are on the crystal's structure and ground state.", "The gap in r²SCAN is typically 20 to 30% too narrow, by our tests."], "caution": "Some of these results are doubtful; see the notes after them.", "values": {"host_band_gap_eV": 2.92, "stable_charges": [1, 0], "further_charges_may_be_stable": true, "transition_levels": [{"charges": "+1/0", "above_valence_band_eV": 2.35, "below_conduction_band_eV": 0.56, "kind": "electron localised at the defect"}], "formation_energy_with_fermi_level_at_valence_band_top_eV": {"+1": -0.72, "0": 1.63, "-1": 5.31}, "formation_energy_with_fermi_level_in_mid_gap_eV": 0.74, "growth_for_these_energies": {"favours_the_defect": "most", "chemical_potentials_from_elements_at_0_K_eV": {"Zr": -1.82, "Ac": -3.78}, "in_equilibrium_with": ["solid Ac₂SF₄ from Alexandria", "solid Zr₂S₃ (structure by analogy)"]}, "unpaired_electrons": {"+1": 0, "0": 1}, "capture_of_a_carrier": {"charge_before": 0, "captures": "hole", "zero_phonon_line_eV": 2.35, "relaxation_energy_eV": 0.62, "mean_phonon_energy_meV": 30, "huang_rhys_factor": 20.4, "classical_barrier_to_nonradiative_capture_eV": 1.21, "emission_peak_if_radiative_eV": 1.73, "emission_width_at_300_K_eV": 0.44}}, "structure": {"origin_choice": 2, "cell": {"a": 4.218, "c": 7.1}, "sites": [["Ac", "2c", 0.25, 0.25, 0.2299], ["S", "2c", 0.25, 0.25, 0.6566], ["F", "2a", 0.75, 0.25, 0]], "relaxed_in": "r²SCAN", "starting_structure": "a guess, made by putting other elements into another crystal's structure, and relaxing or resizing it with learned potentials"}, "ground_state": {"method": "r²SCAN", "program": "our DFT code", "energy_above_hull_meV_per_atom": 0, "magnetic_order": "none"}, "notes_on_the_results": {"notes": ["Aligned by the mean electrostatic potential, HSE06's valence-band top lies 0.46 eV below r²SCAN's, and its conduction-band bottom 0.05 eV above r²SCAN's, whose gap is 2.41 eV with the supercell's settings. These values leave out spin–orbit coupling, which narrows the ground state's gap by 0.07 eV. Unless it is said below, a deep level stays put while those edges move, so its depth changes by that edge's shift.", "At the level (+1/0) the electron is localised on a single Zr (one with 5 S neighbours). Its energy is taken from the orbital that it fills, in the distorted cell with that orbital empty, since r²SCAN would spread it out, and moves with the conduction-band bottom from r²SCAN to HSE06. It isn't known whether the defect can turn negative, since no starting structure put a second electron into the first one's distortion.", "At a charge of +1, it has 5 S at 2.38 to 2.61 Å, where Ac had 4 F at 2.67 Å and 5 S at 3.03 to 3.09 Å (of which 4 F are now 3.51 Å away), and lies 0.9 Å off the site. At a charge of 0 the defect has the localised electron. 77% of its orbital is on one Zr. The Zr's 5 bonds to S, of 2.38 to 2.61 Å, lengthen by between 0.04 and 0.13 Å.", "At a charge of 0 the defect can capture a hole from the valence-band top, which frees 2.35 eV. The atoms then move, by 2.7 amu^½ Å in mass-weighted distance, and give 0.62 eV to phonons, so the emission peaks at 1.73 eV. Of that relaxation, 0.31 eV is the correction for the cell's size, mostly for the ions' polarisation beyond it. The motion and its forces are only those within the cell. By the forces that set off that motion, the phonons' mean energy is 30 meV, and so the Huang–Rhys factor is 20. That makes the band 0.32 eV wide at half its height in the cold, and 0.44 eV at 300 K. The two states' parabolas cross 1.2 eV up, which is the classical barrier to capture without light. Any error in HSE06's gap passes into these energies. Stiff modes rule the phonons' mean energy, so the Huang–Rhys factor is a lower bound. The hole is taken from its band's edge, though by this method it first traps itself in this crystal, by 0.34 eV, which would lower the zero-phonon line by as much. In our tests in GaN, this method's emission peaks were 0.15 to 0.9 eV too low.", "F₂ is taken as no richer than at 1000 K and 1 bar, and all else is at 0 K. With the Fermi level less than 0.72 eV above the valence-band top its energy is below zero, so it would form until it had pushed the Fermi level back.", "Only the nearest neighbours are listed, so longer bonds may be left out. HSE06 often makes so wide a gap too narrow, by a few tenths of an eV or, in the widest, by over 2 eV, so levels may lie further from one edge or both than is given, and one just inside the true gap may be missed. The edges' error also passes into the formation energies of charged states, and of those with a shallow or localised carrier."]}, "run_times": {"this_property": ["Our DFT code, r²SCAN single point (6 atoms, 64 k-points): 4 s on 4 vCPUs (Intel Xeon).", "Our DFT code, HSE06 single point with band energies (6 atoms, 64 k-points, bands at 1 k-point): 24 s on 16 vCPUs (AMD EPYC).", "Our DFT code, r²SCAN single point with band energies (6 atoms, 144 k-points, bands at 4 k-points): 7 s on 4 vCPUs (Intel Xeon).", "Our DFT code, r²SCAN DFPT Γ-point phonons, permittivity and Born charges with their ground state (6 atoms, 128 k-points, 128-point k-mesh for the field's response in a reduced basis, 864-point k-mesh for the sum of the electric susceptibility): 65 s on 16 vCPUs (Intel Xeon).", "pydefect, finite-size charge corrections, 16 runs: 2 to 4 s each on 4 vCPUs, summing to 38 s.", "Its runs, timed or not, include those on the perfect crystal, and any on an element, but not those behind its hull of competing phases."]}}